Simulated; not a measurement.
{"formula": "Na3As", "space_group": "P6_3/mmc", "property": "self-trapping of a carrier as a small polaron", "of": {"carrier": "electron"}, "method": {"name": "r²SCAN supercell at one k-point, searched from several distortions in PBEsol, with the carrier's self-interaction avoided by taking its energy from an orbital of the distorted, neutral cell and its forces from a run with a twentieth of it", "program": "VASP 6.6.1, with our DFT code for the permittivities", "known_error": "In 34 cases in oxides and halides, of which only three were free holes, it agreed with measurement on whether a carrier traps itself."}, "notes": ["A starting distortion around a single atom was calculated for Na, and for no other element."], "structure": {"cell": {"a": 5.04, "c": 8.976}, "sites": [["Na", "2b", 0, 0, 0.25], ["Na", "4f", "1/3", "2/3", 0.5808], ["As", "2c", "1/3", "2/3", 0.25]], "relaxed_in": "r²SCAN", "starting_structure": "a calculated one from the Materials Project"}, "values": {"trapping_energy_eV": 0.0}, "ground_state": {"method": "r²SCAN", "program": "our DFT code", "energy_above_hull_meV_per_atom": 0, "magnetic_order": "none"}, "notes_on_the_results": {"notes": ["The supercell has 48 atoms, and its images lie 10.1 Å apart. In that cell, at one mean-value k-point, away from Γ, VASP relaxed three starting distortions with PBEsol, in which none bound the electron, and then the likeliest of them with r²SCAN. In r²SCAN, at that k-point, the undistorted cell's lowest empty orbital is 68% on As and 32% on Na, counting only what lies within spheres about the atoms, which would miss much of it if it is s-like.", "No self-trapped electron was found. From the likeliest starting structure it spread too far to count as localised in both functionals, even when the forces that it exerts on the atoms were artificially increased. So the trapping energy is given as 0. A large polaron, wider than the cell, isn't ruled out.", "The remaining notes are on the crystal's structure and ground state.", "At its size, the gap in r²SCAN is typically 20 to 40% too narrow, by our tests, and can be under half the real one."]}, "run_times": {"this_property": ["Our DFT code, r²SCAN single point (8 atoms, 75 k-points): 5 s on 4 vCPUs (Intel Xeon).", "Our DFT code, r²SCAN DFPT Γ-point phonons, permittivity and Born charges with their ground state (8 atoms, 320 k-points, further k-points of its own for the field's response): 54 s on 16 vCPUs (Intel Xeon)."]}}